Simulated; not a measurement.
{"material": "amorphous Si₆₉La₂₁Al₁₀ oxynitride with 50% N", "nominal_atomic_percent": {"Al": 4.04, "La": 8.48, "N": 29.81, "O": 29.81, "Si": 27.87}, "how_its_cells_were_made": "The learned potential PET-MAD-S 1.6 cooled 6 melts of about 101 atoms (starting temperature 3700 to 4200 K) at 82 to 93 K/ps, with its pressure corrected to DFT's, to 45% of their starting temperature, and then to 300 K in a few ps. VASP, in r²SCAN+rVV10 without spin, then relaxed each glass's atoms and volume at 0 K. Springs kept the hot anions from pairing. So fast a quench leaves more disorder than a real glass has, and the composition may really crystallise or unmix.", "cell": "Number 2 of 6. One cell's values scatter about the glass's.", "atoms_in_the_cell": {"Al": 4, "La": 9, "N": 31, "O": 31, "Si": 29}, "structure": {"method": "A learned potential's quench, last relaxed in r²SCAN+rVV10 by our DFT code.", "cubic_cell_side_angstrom": 11.192, "positions_angstrom": {"Al": [[1.22, 4.14, 0.21], [8.99, 1.32, 10.47], [6.25, 2.53, 11.01], [10.11, 8.36, 0.91]], "La": [[5.11, 6.8, 7.76], [2.56, 10.02, 3.26], [1.79, 8.64, 8.92], [8.31, 3.04, 6.59], [1.93, 5.77, 5.44], [4.51, 7.21, 1.86], [2.92, 1.34, 9.73], [4.27, 10.61, 6.56], [7.12, 10.65, 1.68]], "N": [[8.65, 8.41, 10.92], [5.75, 5.69, 3.15], [2.64, 8.96, 5.18], [9.0, 6.88, 7.05], [5.55, 3.97, 10.02], [1.68, 3.29, 4.9], [2.66, 3.95, 10.15], [9.66, 9.36, 8.23], [11.13, 4.84, 10.38], [7.15, 1.02, 10.75], [0.16, 5.61, 3.81], [9.8, 3.11, 4.53], [4.55, 4.9, 1.03], [6.2, 6.75, 0.12], [9.74, 4.51, 8.29], [6.91, 3.95, 1.11], [6.89, 1.68, 5.21], [2.76, 1.74, 2.77], [8.42, 1.83, 2.16], [6.66, 7.07, 5.42], [6.42, 10.07, 5.33], [8.33, 5.66, 9.97], [8.87, 11.17, 4.06], [0.49, 7.8, 6.59], [0.04, 1.53, 3.24], [4.44, 2.19, 0.44], [5.29, 2.82, 3.01], [7.49, 10.38, 8.88], [2.33, 0.49, 5.07], [9.06, 3.08, 11.0], [8.62, 8.43, 4.61]], "O": [[3.86, 8.84, 7.94], [2.09, 7.38, 2.69], [4.88, 0.16, 2.33], [1.23, 11.19, 1.34], [6.13, 4.17, 5.25], [0.03, 9.54, 4.42], [0.02, 1.53, 6.11], [1.61, 5.13, 1.54], [10.8, 6.94, 1.53], [2.91, 6.63, 9.44], [8.78, 5.51, 4.72], [1.36, 10.88, 9.92], [1.32, 5.07, 7.96], [1.08, 2.45, 0.68], [9.32, 4.48, 2.25], [9.38, 1.15, 8.74], [9.59, 9.41, 2.25], [2.36, 1.16, 7.6], [6.15, 8.63, 3.04], [4.23, 2.22, 5.28], [4.26, 6.13, 5.41], [5.83, 9.94, 11.04], [10.89, 7.02, 8.86], [10.12, 0.18, 11.18], [3.83, 4.91, 7.72], [7.26, 7.73, 8.99], [0.92, 10.31, 6.88], [7.15, 5.01, 7.52], [4.98, 0.37, 8.99], [0.29, 9.08, 0.05], [8.52, 0.31, 6.58]], "Si": [[4.11, 3.8, 11.01], [8.32, 8.99, 9.32], [8.43, 5.68, 8.19], [0.84, 6.31, 2.37], [8.51, 3.33, 1.42], [5.67, 2.68, 4.68], [9.9, 4.75, 3.76], [10.29, 7.88, 7.53], [5.61, 4.3, 2.27], [4.34, 1.67, 2.09], [11.16, 5.39, 8.8], [9.66, 9.6, 3.86], [7.62, 7.1, 10.55], [6.1, 5.09, 11.18], [8.87, 10.96, 8.04], [9.52, 4.4, 10.12], [9.48, 1.52, 3.38], [6.23, 11.01, 9.89], [2.76, 5.11, 8.86], [1.06, 9.1, 5.7], [1.36, 0.64, 6.45], [2.77, 2.04, 4.53], [6.82, 8.62, 4.53], [8.41, 6.93, 5.44], [1.22, 1.55, 2.01], [0.22, 2.48, 4.75], [0.37, 10.68, 0.0], [7.55, 0.13, 5.24], [5.7, 5.74, 4.8]]}}, "density": {"method": "The volume that VASP's r²SCAN+rVV10 gave after the learned potential's quench.", "known_error": "It was 4% from the measured density (root mean square) in 45 oxide glasses and dense films.", "g_per_cm3": 3.67}, "thermal_conductivity": {"method": "Calculated by the harmonic theory of Allen and Feldman, in r²SCAN+rVV10 without spin, by our plane-wave PAW DFT code. That relaxed the cell's atoms again at its volume, to 0.003 eV/Å, and found its force constants by perturbation theory, at 500 eV and Γ. They were interpolated to 4×4×4 wavevectors, with the long-ranged forces of the Born charges. A mode's diffusivity sums its couplings to the others by the heat flux, and we gave that sum's delta function a Gaussian's standard deviation of 1.4 meV, which is four spacings of the lower half of the modes. The modes have Bose–Einstein statistics, and the structure is frozen at every temperature. Anharmonicity, the long free paths of sound waves, any electrons' heat and a film's interfaces are left out.", "known_error": "It usually reads low, and it failed its check on films. For about 55 bulk oxide glasses at room temperature, it gave a median 0.8 of the measured value, and 0.65 to 1.1 for eight in ten. About a quarter of those were measured as diffusivities, which we multiplied by our own heat capacities. For 19 oxide and nitride films the median was 0.8 too, but that range was 0.5 to 1.6, and it predicted the changes between one laboratory's films no better than assuming none. In–Zn and In–Ga–Zn oxides read 0.45 to 0.75, and no oxide of Hf or Zr could be checked. Other temperatures are nearly unchecked, and the cold values can be much lower still, as Si₃N₄'s was at 100 K.", "at_300_k_w_per_m_k": 0.78, "along_x_y_and_z_at_300_k_w_per_m_k": [0.726, 0.889, 0.725], "by_temperature_w_per_m_k": {"100 K": 0.351, "150 K": 0.509, "200 K": 0.626, "250 K": 0.714, "300 K": 0.78, "400 K": 0.871, "500 K": 0.926, "600 K": 0.962}}, "dielectric_response": {"method": "Perturbation theory in r²SCAN+rVV10 by our DFT code, on a shifted 2×2×2 mesh, with the ions' part from the harmonic modes at Γ. One soft mode can dominate that part in a cell.", "known_error": "These weren't themselves checked against measurements. In 356 oxide cells both constants were a median 2% above those of a method in VASP, whose static constant erred by about 25% against measured oxides. That one was 1.6 to 1.8 times too high for five of nine films with much La or Zr, and only 0.4 to 0.6 of the four highest measured constants, those of Nb₂O₅, SrTa₂O₆, LaLuO₃ and a bismuth borate.", "electronic_dielectric_constant": 3.52, "static_dielectric_constant": 12.3, "mean_born_charges_e": {"Al": 2.72, "La": 3.96, "N": -2.35, "O": -2.04, "Si": 3.09}}, "run_times": ["r²SCAN+rVV10 relaxation, perturbation theory with a field and Allen–Feldman sums in our DFT code (104 atoms): 453 s on 16 vCPUs (AMD EPYC)."]}